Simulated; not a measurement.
{"formula": "MgB7", "space_group": "Imma", "property": "Raman spectrum", "method": {"name": "harmonic modes at Γ, from force constants, Born charges and Raman tensors by perturbation theory in r²SCAN, with Placzek's formula for a powder's areas at 532 nm and 300 K, off resonance", "program": "The DFT code, with our own scripts for the modes, their symmetries and their areas", "known_error": "In our tests on 40 insulators, half of 110 measured Raman lines were met within 1.4%, and nine in ten within 7%; the line of largest area was the one that is measured strongest in 8 of 10 crystals (whose spectra we took from memory), and no efficiency was set against a measured one."}, "notes": ["Strongest means of largest area. Widths aren't calculated, and a narrow line may stand taller.", "The remaining notes are on the crystal's structure and ground state.", "The gap in r²SCAN is typically 20 to 30% too narrow, by our tests."], "caution": "Some of these results are doubtful; see the notes after them.", "values": {"lines_allowed_by_symmetry": 45, "strongest_line_cm-1": 503, "strongest_line_percent_of_area": 42, "strongest_line_efficiency_1e-9_per_cm_per_sr": 4600, "total_efficiency_1e-9_per_cm_per_sr": 11000, "lines": [{"frequency_cm-1": 136, "symmetry": "B3g", "area_percent_of_strongest": "<1", "kinetic_energy_and_motion": "Mg 99%"}, {"frequency_cm-1": 143, "symmetry": "B2g", "area_percent_of_strongest": 1, "kinetic_energy_and_motion": "Mg 99%"}, {"frequency_cm-1": 220, "symmetry": "Ag", "area_percent_of_strongest": 9, "kinetic_energy_and_motion": "Mg 86%"}, {"frequency_cm-1": 334, "symmetry": "Ag", "area_percent_of_strongest": 11, "kinetic_energy_and_motion": "B 94%"}, {"frequency_cm-1": 361, "symmetry": "B2g", "area_percent_of_strongest": 2, "kinetic_energy_and_motion": "B 100%"}, {"frequency_cm-1": 369, "symmetry": "B1g", "area_percent_of_strongest": "<1", "kinetic_energy_and_motion": "B 100%"}, {"frequency_cm-1": 453, "symmetry": "B1g", "area_percent_of_strongest": "<1", "kinetic_energy_and_motion": "B 100%"}, {"frequency_cm-1": 454, "symmetry": "B3g", "area_percent_of_strongest": "<1", "kinetic_energy_and_motion": "B 100%"}, {"frequency_cm-1": 503, "symmetry": "Ag", "area_percent_of_strongest": 100, "kinetic_energy_and_motion": "B 94%"}, {"frequency_cm-1": 505, "symmetry": "B2g", "area_percent_of_strongest": "<1", "kinetic_energy_and_motion": "B 100%"}, {"frequency_cm-1": 520, "symmetry": "B3g", "area_percent_of_strongest": "<1", "kinetic_energy_and_motion": "B 99%"}, {"frequency_cm-1": 543, "symmetry": "Ag", "area_percent_of_strongest": 4, "kinetic_energy_and_motion": "B 99%"}, {"frequency_cm-1": 557, "symmetry": "B1g", "area_percent_of_strongest": "<1", "kinetic_energy_and_motion": "B 100%"}, {"frequency_cm-1": 572, "symmetry": "B3g", "area_percent_of_strongest": "<1", "kinetic_energy_and_motion": "B 100%"}, {"frequency_cm-1": 577, "symmetry": "B2g", "area_percent_of_strongest": "<1", "kinetic_energy_and_motion": "B 100%"}, {"frequency_cm-1": 596, "symmetry": "B3g", "area_percent_of_strongest": "<1", "kinetic_energy_and_motion": "B 100%"}, {"frequency_cm-1": 624, "symmetry": "B1g", "area_percent_of_strongest": 2, "kinetic_energy_and_motion": "B 100%"}, {"frequency_cm-1": 647, "symmetry": "Ag", "area_percent_of_strongest": 3, "kinetic_energy_and_motion": "B 100%"}, {"frequency_cm-1": 665, "symmetry": "B3g", "area_percent_of_strongest": "<1", "kinetic_energy_and_motion": "B 100%"}, {"frequency_cm-1": 681, "symmetry": "Ag", "area_percent_of_strongest": 15, "kinetic_energy_and_motion": "B 100%; stretches B–B"}, {"frequency_cm-1": 684, "symmetry": "B2g", "area_percent_of_strongest": 2, "kinetic_energy_and_motion": "B 100%"}, {"frequency_cm-1": 692, "symmetry": "B2g", "area_percent_of_strongest": "<1", "kinetic_energy_and_motion": "B 100%; stretches B–B"}, {"frequency_cm-1": 701, "symmetry": "B3g", "area_percent_of_strongest": "<1", "kinetic_energy_and_motion": "B 100%"}, {"frequency_cm-1": 709, "symmetry": "Ag", "area_percent_of_strongest": 2, "kinetic_energy_and_motion": "B 100%"}, {"frequency_cm-1": 726, "symmetry": "B2g", "area_percent_of_strongest": 1, "kinetic_energy_and_motion": "B 100%; stretches B–B"}, {"frequency_cm-1": 728, "symmetry": "B1g", "area_percent_of_strongest": "<1", "kinetic_energy_and_motion": "B 100%"}, {"frequency_cm-1": 733, "symmetry": "B3g", "area_percent_of_strongest": "<1", "kinetic_energy_and_motion": "B 100%"}, {"frequency_cm-1": 739, "symmetry": "B3g", "area_percent_of_strongest": "<1", "kinetic_energy_and_motion": "B 100%"}, {"frequency_cm-1": 746, "symmetry": "B1g", "area_percent_of_strongest": "<1", "kinetic_energy_and_motion": "B 100%"}, {"frequency_cm-1": 756, "symmetry": "Ag", "area_percent_of_strongest": 2, "kinetic_energy_and_motion": "B 100%; stretches B–B"}, {"frequency_cm-1": 793, "symmetry": "Ag", "area_percent_of_strongest": "<1", "kinetic_energy_and_motion": "B 100%; stretches B–B"}, {"frequency_cm-1": 800, "symmetry": "B2g", "area_percent_of_strongest": "<1", "kinetic_energy_and_motion": "B 100%; stretches B–B"}, {"frequency_cm-1": 807, "symmetry": "B1g", "area_percent_of_strongest": "<1", "kinetic_energy_and_motion": "B 100%; stretches B–B"}, {"frequency_cm-1": 820, "symmetry": "B3g", "area_percent_of_strongest": "<1", "kinetic_energy_and_motion": "B 100%; stretches B–B"}, {"frequency_cm-1": 842, "symmetry": "B3g", "area_percent_of_strongest": "<1", "kinetic_energy_and_motion": "B 100%; stretches B–B"}, {"frequency_cm-1": 862, "symmetry": "B1g", "area_percent_of_strongest": "<1", "kinetic_energy_and_motion": "B 100%; stretches B–B"}, {"frequency_cm-1": 885, "symmetry": "Ag", "area_percent_of_strongest": 11, "kinetic_energy_and_motion": "B 100%; stretches B–B"}, {"frequency_cm-1": 896, "symmetry": "B3g", "area_percent_of_strongest": 5, "kinetic_energy_and_motion": "B 100%; stretches B–B"}, {"frequency_cm-1": 913, "symmetry": "Ag", "area_percent_of_strongest": 15, "kinetic_energy_and_motion": "B 100%; stretches B–B"}, {"frequency_cm-1": 944, "symmetry": "B2g", "area_percent_of_strongest": 2, "kinetic_energy_and_motion": "B 100%; stretches B–B"}, {"frequency_cm-1": 970, "symmetry": "Ag", "area_percent_of_strongest": 26, "kinetic_energy_and_motion": "B 100%; stretches B–B"}, {"frequency_cm-1": 984, "symmetry": "B3g", "area_percent_of_strongest": "<1", "kinetic_energy_and_motion": "B 100%; stretches B–B"}, {"frequency_cm-1": 988, "symmetry": "B2g", "area_percent_of_strongest": "<1", "kinetic_energy_and_motion": "B 100%; stretches B–B"}, {"frequency_cm-1": 1006, "symmetry": "Ag", "area_percent_of_strongest": 6, "kinetic_energy_and_motion": "B 100%; stretches B–B"}, {"frequency_cm-1": 1007, "symmetry": "B1g", "area_percent_of_strongest": 11, "kinetic_energy_and_motion": "B 100%; stretches B–B"}], "optical_modes_by_where_symmetry_allows_them": {"Raman": "13Ag + 9B1g + 10B2g + 13B3g", "infrared": "14B1u + 13B2u + 11B3u", "neither Raman nor infrared": "10Au"}, "mean_electronic_permittivity": 8.61}, "structure": {"cell": {"a": 5.957, "b": 10.437, "c": 8.1}, "sites": [["Mg", "4c", 0.25, 0.25, 0.25], ["Mg", "4e", 0, 0.25, 0.6347], ["B", "8h", 0, 0.0825, 0.1761], ["B", "8h", 0, 0.1411, 0.3843], ["B", "8h", 0, 0.1662, 0.9755], ["B", "16j", 0.1557, 0.0637, 0.8368], ["B", "16j", 0.2468, 0.078, 0.0447]], "relaxed_in": "r²SCAN", "starting_structure": "a measured one from the Crystallography Open Database"}, "ground_state": {"method": "r²SCAN", "program": "dft", "energy_above_hull_meV_per_atom": 0, "magnetic_order": "none"}, "notes_on_the_results": {"notes": ["With a least direct gap of only 2.02 eV in r²SCAN, the Raman strengths are rough, and in our test a gap of 1.2 eV gave ZnO the wrong strongest line. They grow fast as a gap narrows, so any error in the gap shows in them, and a laser of 2.33 eV that is near the real gap, or above it, gives other strengths, by resonance.", "The polar mode at 45 cm⁻¹ is so soft that a small error in the forces would move it far.", "A separate calculation of its harmonic spectrum, by frozen waves, found no imaginary mode at its own wavevectors."]}, "run_times": {"this_property": ["r²SCAN DFPT Γ-point phonons, permittivity and Born charges with their ground state (32 atoms, 72 k-points, further k-points of its own for the field's response): 1.8 min on 16 vCPUs (AMD EPYC).", "r²SCAN DFPT Γ-point phonons with their ground state (32 atoms, 256 k-points): 62 s on 16 vCPUs (AMD EPYC).", "r²SCAN DFPT Raman tensors and χ⁽²⁾ with their ground state (32 atoms, 4×4×4 k-mesh, 6×6×6 k-mesh for the density and further k-points of its own for the field's response): 2.8 min on 16 vCPUs (AMD EPYC).", "Together these used 90 vCPU-minutes."]}}